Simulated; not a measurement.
{"formula": "LiHfCoSn", "space_group": "F-43m", "property": "refractive index and optical absorption", "method": {"name": "r²SCAN by independent particles, moved to HSE06's gap, without excitons, local fields, phonons or spin–orbit coupling", "program": "dft", "known_error": "In our tests on 54 crystals with direct gaps over 1.2 eV, it missed the refractive index measured below the gap by 3% on average, while Abbe numbers were about a quarter too high, and absorption near the edge was often only half the measured."}, "notes": ["The onsets share the error of HSE06's gap. In our tests on eight compounds of Cr, Fe, Co or Ni without moments, HSE06's gap was always wider than the measured one, by 0.5 to 2.3 eV, about as much as it lay above plain r²SCAN's.", "Coordinates of k are in the reciprocal axes of the conventional cell.", "The remaining notes are on the crystal's structure and ground state.", "r²SCAN puts the magnetic metals Cr, Fe and Co too low in energy beside many of their compounds, so one that has been made can seem unstable, most of all where that element is among its competing phases.", "In an intermetallic compound, boride, carbide or silicide of a transition metal, the gap in r²SCAN can be too wide as well as too narrow."], "caution": "Some of these results are doubtful; see the notes after them.", "structure": {"cell": {"a": 6.223}, "sites": [["Li", "4a", 0, 0, 0], ["Hf", "4c", 0.25, 0.25, 0.25], ["Co", "4b", 0.5, 0.5, 0.5], ["Sn", "4d", 0.75, 0.75, 0.75]], "relaxed_in": "r²SCAN", "starting_structure": "a calculated one from the Open Quantum Materials Database"}, "values": {"refractive_index_at_long_wavelengths": 4.19, "electronic_permittivity": 17.6, "refractive_index_at_589_nm": 6.5, "abbe_number": null, "onset_of_direct_absorption_at_1_per_μm_eV": 2.16, "onset_above_band_gap_eV": 0.55, "onset_of_direct_absorption_at_10_per_μm_eV": 2.17, "direct_absorption_at_589_nm_per_μm": 0, "efficiency_of_an_ideal_solar_cell_0.5_μm_thick_by_direct_absorption_percent": 13.5}, "ground_state": {"method": "r²SCAN", "program": "dft", "energy_above_hull_meV_per_atom": 16, "magnetic_order": "none"}, "notes_on_the_results": {"notes": ["Every transition is moved up by 0.30 eV, which makes the least direct gap 2.16 eV, as in HSE06. The band gap in HSE06 is 1.61 eV, and without phonons nothing is absorbed between the two.", "The transition across r²SCAN's least direct gap, at a point near k = (0.32, 0.32, 0), is allowed: its Kane energy 2|p|²/m is 1.75 eV, as a mean over polarisations.", "Up to 9 eV, the mean ε₂, smoothed by 0.1 eV, has peaks of 38 at 2.4 eV, 31 at 3.4 eV, 17 at 5.6 eV and 7.9 at 7.8 eV.", "The index doesn't rise from 656 nm to 486, where it is 5.41 and 4.49, so it has no Abbe number.", "Sunlight (AM1.5G) offers 25.3 mA/cm² above the band gap of 1.61 eV, of which a film 500 nm thick on a mirror, with no reflection at its front, absorbs 11.4 by direct transitions. With only the radiative loss of a perfect absorber with that gap, a film's efficiency would be 13.5%. With so indirect a gap a real film also absorbs with a phonon's help, as silicon does, and could be far more efficient.", "Spin–orbit coupling, which is left out, narrows the least direct gap by 0.07 eV, and may move the onsets by as much. The absorption at 589 nm could then be much stronger."]}, "run_times": {"this_property": ["HSE06 single point with band energies, 2 runs (4 atoms, 6×6×6 k-mesh): 8 s (bands at 1 k-point) and 15 s (bands at 3 k-points) on 16 vCPUs (Intel Xeon).", "r²SCAN single point with independent-particle optics (4 atoms, 7×7×7 k-mesh, 54 bands, k·p interpolation between the k-points): 20 s on 4 vCPUs (AMD EPYC).", "r²SCAN single point with independent-particle optics (4 atoms, 7×7×7 k-mesh, 1 k-point for the optics, 17 empty bands): 7 s on 4 vCPUs (AMD EPYC).", "Together these used 7.9 vCPU-minutes."]}}